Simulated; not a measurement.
{"title": "On bare monoclinic ZrO₂(-111), one Zr atom takes 1 CF₃COO", "sort": "removal by an acid", "process": "A model of a step in thermal atomic layer etching. Materials and reagents are varied systematically, so this pair needn't be a known or workable etch.", "surface": "bare monoclinic ZrO₂(-111). The reacting atom is one of the top Zr atoms, chosen for its low coordination. It starts with 6 O as neighbours.", "notation": "Each energy is that of its equation's right side less the left, so it's negative where energy is released. What isn't in square brackets is a gas.", "series": [{"series": "On oxides, a metal atom takes 1 CF₃COO", "what_changes": "the surface", "here": "bare monoclinic ZrO₂(-111)"}, {"series": "On bare monoclinic ZrO₂(-111), one Zr atom takes 1 of an anionic ligand", "what_changes": "the ligand", "here": "CF₃COO"}, {"series": "On bare monoclinic ZrO₂(-111), one Zr atom takes one CF₃COO after another", "what_changes": "their number", "here": 1}], "method": {"slab": "The slab was cut from the bulk crystal, with 3 trilayers, of which the lowest is held. Its back is bare and relaxed. For this record DFT relaxed all but the 36 held atoms of the slab's 108 (Zr₃₆O₇₂), in a periodic cell of 11.97 by 12.18 Å at 114° (1.33 nm²) that is 27.5 Å high.", "dft": "Plane-wave PAW DFT in our DFT code, with a cutoff of 570 eV (around which the plane waves fade out), the Γ point alone, Gaussian smearing of 0.02 eV and a dipole correction. Each gas is one molecule in a box, at the same cutoff. Structures were converged on r²SCAN+rVV10's own forces, to 0.03 eV/Å unless a doubt says otherwise, by our optimiser, in which a learned potential only chooses the next point. Each energy is then a single point with a search for lower electronic states, magnetic ones included. The values in HSE06-D3(BJ), rev-vdW-DF2, RPBE and ωB97M-V are such single points on r²SCAN+rVV10's structures, and not those methods' own minima or saddles. RPBE has no dispersion term, so can put a state that dispersion binds, as it does a large adsorbed molecule, far too high.", "search": "Each changed surface was searched with the potential PET-MAD-S 1.6, learned from r²SCAN without spin, with D3(BJ) added, in 432 relaxations from random starts, short hot dynamics, ligands placed anew, hops of anions and hops of protons. Only forms in which every ligand is whole and bonded to the reacting atom, and no other metal atom has moved by over 1.6 Å, were counted. Those counts include a deeper search, from new starts and with more moves of anions, for the surface with 1 CF₃COO on its Zr atom and 1 H on its O atoms. Molecules' shapes and spins were searched with the learned potential OrbMol-v2. DFT relaxed the lowest one or few of each, and its own lowest is given. A lower form may exist."}, "known_errors": ["This sort missed our check against whether acetylacetone etches oxide powders continuously, a little or not at all, which tests only an order. Over 9 cases, the energy of an atom's whole removal from one flat face in r²SCAN+rVV10 put 7 of 20 like pairs (35%) in the measured order, where the mark was 75% and chance gives 50%. So these energies alone don't tell which oxides an acid etches. No other acid was tested. Split afterwards, 4 of 6 pairs of one valence were right, but only 3 of the other 14. The likely reason is that these energies lack the entropy of the gas that is used up, and so favour a metal that takes more ligands.", "A search with twice the effort and another seed led DFT to a form of one of the changed surfaces over 0.1 eV lower in 11 of 46 repeated cases (by up to 1.33 eV). Those repeats were made without any deeper search. On halides, slabs with 1.5 to 2.1 times the atoms changed 12 cases' energies by 0.076 eV on average (2.1% of their mean size), and by at most 0.22. VASP, on the same structures and where it found the same total moments, changed 26 cases' energies by 0.035 eV on average (1.3% of their mean size), and by at most 0.18. A finer k-mesh changed 24 cases' energies by 0.007 eV on average (0.2% of their mean size), and by at most 0.08.", "With two or more ligands on the atom, one search alone can miss a far lower form. ", "Molecules and crystals passed our check of the changes between like cases, against measured or tabulated enthalpies, which include the vibrations that these energies lack. r²SCAN+rVV10's mean errors, with their shares of the enthalpies' mean size, were 0.17 eV (5%) for 19 sublimations of halides, 0.10 eV (9%) for 13 gaseous dimers and adducts, 0.31 eV (33%) for 9 gas reactions that each exchange two to four F for Cl (half of it from InF₃ alone) and 0.33 eV (35%) for 4 reactions that form gaseous acetylacetonates. In the first two groups its values mostly lie above the enthalpies. On r²SCAN+rVV10's structures the four shares were 4, 8, 50 and 52% in HSE06-D3(BJ); 11, 10, 39 and 46% in rev-vdW-DF2; 43, 42, 41 and 53% in RPBE; 4, 5, 35 and 24% in ωB97M-V.", "Energies are electronic ones, extrapolated to no smearing, with no zero-point, thermal or entropy terms and no spin–orbit coupling. They hold for this slab and coverage, and the slab's size wasn't varied for this case.", "These are differences between minima. No barrier was calculated, nor any decomposition of the ligands, and each gas is the one written molecule, though some would condense or form larger ones."], "values": [{"quantity": "energy to take up the last ligand from its acid", "definition": "[the starting surface] + CF₃COOH → [the surface with 1 CF₃COO on its Zr atom and 1 H on its O atoms]", "eV": {"r²SCAN+rVV10": -2.89, "HSE06-D3(BJ)": -2.85, "rev-vdW-DF2": -2.54, "RPBE": -1.55, "ωB97M-V": -3.01}, "agreement": "The 4 methods with dispersion agree on the sign, and span 0.47 eV, or 16% of r²SCAN+rVV10's value. RPBE, without dispersion, has the same sign as r²SCAN+rVV10."}], "states": {"about": "All of these are r²SCAN+rVV10's, unless a key names another method. An atom's number is its place in the cell, and a bonded neighbour is any atom within about 1.3 times the sum of the covalent radii. A slab's gap and edges are those of the whole thin slab at its k-points, surface states and underside included, so they aren't the material's own. The dipole is the whole cell's, and is positive where its positive end is on top. Numbers differ from state to state. Positions are those of the reacting atom, its ligands and their bonded neighbours, or of the atoms around a vacancy, with the vacuum along +z.", "each": [{"state": "the starting surface", "formula": "Zr₃₆O₇₂", "bonded_neighbours_Å": {"Zr99": "O106 1.98, O75 2.00, O96 2.13, O78 2.26, O105 2.27, O102 2.28"}, "bonds_that_tie_it_to_the_surface_Å": {"Zr99": [1.98, 2.0, 2.13, 2.26, 2.27, 2.28]}, "bader_charges_e": {"Zr99": 2.65}, "gap_eV": {"r²SCAN+rVV10": 4.17, "HSE06-D3(BJ)": 5.26}, "band_edges_from_the_vacuum_eV": {"r²SCAN+rVV10": {"highest_filled": -6.88, "lowest_empty": -2.71}, "HSE06-D3(BJ)": {"highest_filled": -7.57, "lowest_empty": -2.31}}, "dipole_e_Å": 0.0, "positions_Å": "O75 -0.26 2.79 12.31; O78 -3.07 3.64 12.66; O96 0.11 5.24 13.88; Zr99 -1.19 3.55 13.91; O102 -2.42 1.66 14.27; O105 -2.34 5.45 14.36; O106 0.34 2.67 14.81"}, {"state": "the surface with 1 CF₃COO on its Zr atom and 1 H on its O atoms", "formula": "Zr₃₆C₂HO₇₄F₃", "other_starts_relaxed_by_dft_lie_higher_by_eV": [0.15, 0.46], "bonded_neighbours_Å": {"Zr99": "O75 2.08, O96 2.10, O78 2.15, O106 2.19, O105 2.21, O115 2.24, O102 2.28", "H116": "O106 0.96"}, "bonds_that_tie_it_to_the_surface_Å": {"Zr99": [2.08, 2.1, 2.15, 2.19, 2.21, 2.28]}, "ligands'_bonds_to_metal_atoms_Å": ["CF₃COO: O109–Zr89 2.24, O115–Zr99 2.24"], "rise_from_its_starting_place_Å": 0.04, "bader_charges_e": {"Zr99": 2.72, "O109": -1.28, "O115": -1.25, "sum over the ligands": -0.78}, "gap_eV": {"r²SCAN+rVV10": 4.16, "HSE06-D3(BJ)": 5.25}, "band_edges_from_the_vacuum_eV": {"r²SCAN+rVV10": {"highest_filled": -7.06, "lowest_empty": -2.9}, "HSE06-D3(BJ)": {"highest_filled": -7.75, "lowest_empty": -2.51}}, "dipole_e_Å": -0.13, "positions_Å": "O75 -0.22 2.74 12.38; O78 -3.03 3.64 12.71; Zr89 -4.26 2.08 13.49; O96 0.10 5.21 13.87; Zr99 -1.27 3.61 13.95; O102 -2.25 1.56 14.12; O105 -2.35 5.52 14.30; O106 0.48 2.70 14.89; O109 -4.09 2.95 15.54; C110 -3.15 3.17 16.34; C111 -3.49 3.06 17.84; F112 -2.99 1.90 18.31; F113 -2.93 4.06 18.53; F114 -4.80 3.07 18.07; O115 -1.97 3.44 16.07; H116 0.39 2.28 15.74"}, {"state": "CF₃COOH", "formula": "C₂HO₂F₃", "bonded_neighbours_Å": {"H1": "O2 0.97"}, "bader_charges_e": {"H1": 0.61, "O8": -1.18}}]}, "run_times": ["r²SCAN+rVV10 relaxation in our DFT code, with the learned potential PET-MAD choosing the steps, 4 runs (108 to 116 atoms): 32 to 167 s each on 16 vCPUs (AMD EPYC, Intel Xeon).", "r²SCAN+rVV10 single point in our DFT code, with a search for lower electronic states, 4 runs (108 to 116 atoms): 66 to 99 s each on 16 vCPUs (AMD EPYC).", "search for low forms with the learned potential PET-MAD and D3(BJ), 3 runs (111 to 116 atoms): 1,434 to 2,715 s each on 16 vCPUs (AMD EPYC, Intel Xeon).", "search for low forms with the learned potential PET-MAD and D3(BJ), 2 runs (108 to 111 atoms): 1,792 to 2,085 s each on 32 vCPUs (AMD EPYC, Intel Xeon).", "rev-vdW-DF2 single point in our DFT code, with a search for lower electronic states, 2 runs (108 to 116 atoms): 32 to 124 s each on 16 vCPUs (AMD EPYC, Intel Xeon).", "RPBE single point in our DFT code, with a search for lower electronic states, 2 runs (108 to 116 atoms): 24 to 77 s each on 16 vCPUs (AMD EPYC, Intel Xeon).", "HSE06-D3(BJ) single point in our DFT code, with a search for lower electronic states (108 atoms): 20 s on one H200.", "ωB97M-V single point in our DFT code, with a search for lower electronic states (108 atoms): 36 s on one H200.", "HSE06-D3(BJ) single point in our DFT code, with a search for lower electronic states (116 atoms): 512 s on 16 vCPUs (Intel Xeon).", "ωB97M-V single point in our DFT code, with a search for lower electronic states (116 atoms): 2,463 s on 16 vCPUs (Intel Xeon 6975P-C).", "search for a molecule's low forms with the learned potential OrbMol-v2 (8 atoms): 22 s on 8 vCPUs (AMD EPYC).", "r²SCAN+rVV10 relaxation of a molecule in our DFT code, with the learned potential OrbMol-v2 choosing the steps (8 atoms): 20 s on 16 vCPUs (AMD EPYC).", "r²SCAN+rVV10 single point of a molecule in our DFT code, with a search for lower electronic states (8 atoms): 38 s on 8 vCPUs (AMD EPYC).", "rev-vdW-DF2 single point of a molecule in our DFT code, with a search for lower electronic states (8 atoms): 27 s on 8 vCPUs (AMD EPYC).", "RPBE single point of a molecule in our DFT code, with a search for lower electronic states (8 atoms): 14 s on 8 vCPUs (AMD EPYC).", "HSE06-D3(BJ) single point of a molecule in our DFT code, with a search for lower electronic states (8 atoms): 15 s on one H200.", "ωB97M-V single point of a molecule in our DFT code, with a search for lower electronic states (8 atoms): 19 s on one H200."]}